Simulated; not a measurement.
{"formula": "Ba2ZnGe2O7", "space_group": "P-42_1m", "property": "electric field gradients and quadrupole couplings", "method": {"name": "r²SCAN", "program": "dft", "known_error": "In our tests on 74 crystals, 83 quadrupole couplings of various elements lay typically 10% from the measured ones, and within 25% four times in five, though small ones can be far off."}, "notes": ["The gradients are for atoms at rest. Vzz is the tensor's principal value of largest size. A coupling is the size of eQVzz/h, for the isotope's tabulated quadrupole moment Q (Stone, IAEA, INDC(NDS)-0833, 2021). A site's number counts its element's sites in the structure's order.", "The remaining notes are on the crystal's structure and ground state.", "The gap in r²SCAN is typically 20 to 30% too narrow, by our tests."], "structure": {"cell": {"a": 8.364, "c": 5.574}, "sites": [["Ba", "4e", 0.1652, 0.6652, 0.4924], ["Zn", "2a", 0, 0, 0], ["Ge", "4e", 0.3587, 0.8587, 0.0387], ["O", "2c", 0, 0.5, 0.8421], ["O", "4e", 0.3614, 0.8614, 0.7295], ["O", "8f", 0.0798, 0.183, 0.8134]], "relaxed_in": "r²SCAN", "starting_structure": "a calculated one from the Materials Project"}, "values": {"sites": {"Ba": {"Vzz_1e21_V_per_m2": -8.5, "asymmetry": 0.61, "isotope": "137Ba", "quadrupole_coupling_size_MHz": 48.5, "highest_NQR_line_MHz": 25.7}, "Zn": {"Vzz_1e21_V_per_m2": 4.37, "asymmetry": 0.0, "Vzz_axis": "along c", "isotope": "67Zn", "quadrupole_coupling_size_MHz": 12.9, "highest_NQR_line_MHz": 3.87}, "Ge": {"Vzz_1e21_V_per_m2": 8.75, "asymmetry": 0.74, "isotope": "73Ge", "quadrupole_coupling_size_MHz": 41.5, "highest_NQR_line_MHz": 6.6}, "O1": {"Vzz_1e21_V_per_m2": 9.58, "asymmetry": 0.5, "isotope": "17O", "quadrupole_coupling_size_MHz": 5.93, "highest_NQR_line_MHz": 1.7}, "O2": {"Vzz_1e21_V_per_m2": 9.93, "asymmetry": 0.04, "isotope": "17O", "quadrupole_coupling_size_MHz": 6.15, "highest_NQR_line_MHz": 1.84}, "O3": {"Vzz_1e21_V_per_m2": 8.78, "asymmetry": 0.48, "isotope": "17O", "quadrupole_coupling_size_MHz": 5.44, "highest_NQR_line_MHz": 1.57}}}, "ground_state": {"method": "r²SCAN", "program": "dft", "energy_above_hull_meV_per_atom": 0, "magnetic_order": "none"}, "run_times": {"this_property": ["r²SCAN single point with electric field gradients (24 atoms, 175 k-points): 13 s on 16 vCPUs (AMD EPYC)."]}}